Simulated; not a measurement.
{"formula": "Ba4SrAu2O8", "space_group": "I4/mmm", "property": "Seebeck coefficient against doping and temperature", "of": {"carriers": "electrons"}, "method": {"name": "Boltzmann equation at a constant relaxation time, on HSE06's bands with spin–orbit coupling, as our own script fitted them to its levels and r²SCAN's", "program": "The DFT code and BoltzTraP2 26.3.1", "known_error": "In our only tests with gaps over 1 eV in r²SCAN, on three oxides and TiCoSb, whose gaps reach 2.2 eV, it fell short of all 14 measured coefficients, typically by a third."}, "notes": ["BoltzTraP2 interpolated the bands from 76 k-points that symmetry leaves distinct, and misses further points near the edges by about 1 meV.", "Each mass is that of one parabolic band with as many electrons and the same conductivity or Seebeck coefficient.", "The values without an axis are for grains of all orientations side by side.", "While one sign of carrier conducts, the coefficient depends on how the relaxation time changes with energy, and not on its length. The second set of values has scattering in proportion to the density of states, which in doped crystals missed measurements by more, nearly always falling short, and sometimes had the wrong sign.", "The highest power factor is sought among the dopings of 10¹⁷ to 10²¹ per cm³ that give the coefficient the carriers' own sign, and leave the Fermi level within 0.5 eV of the gap.", "Doping only moves the Fermi level in the static crystal's bands, which is crude at 10²¹ per cm³. Phonon drag and polarons are left out, and whether the crystal can be so doped or so heated isn't calculated.", "The remaining notes are on the crystal's structure and ground state.", "In our tests on compounds of Rh, Ir, Pd, Pt or Au with oxygen or a halogen, the gap in r²SCAN was typically 30 to 50% narrower than HSE06's, which may itself be too wide."], "structure": {"cell": {"a": 8.555, "c": 6.987}, "sites": [["Ba", "8h", 0.2773, 0.2773, 0], ["Sr", "2a", 0, 0, 0], ["Au", "4d", 0, 0.5, 0.25], ["O", "16n", 0, 0.2614, 0.231]], "relaxed_in": "r²SCAN", "starting_structure": "a calculated one, made by putting other elements into a structure from the Materials Project or the Crystallography Open Database and relaxing it with the learned potential PET-OMat"}, "values": {"net_doping_per_cm3": [1e+18, 1e+19, 1e+20, 1e+21], "seebeck_coefficient_microvolt_per_K": {"300 K": [-471, -276, -110, -34], "600 K": [-567, -370, -186, -67], "900 K": [-629, -431, -241, -94]}, "seebeck_coefficient_with_scattering_by_density_of_states_microvolt_per_K": {"300 K": [-415, -224, -69, 5], "600 K": [-505, -309, -127, -3], "900 K": [-558, -360, -170, -20]}, "seebeck_coefficient_by_axis_microvolt_per_K": {"a": {"300 K": [-471, -277, -110, -35], "600 K": [-569, -372, -188, -68], "900 K": [-630, -433, -242, -94]}, "c": {"300 K": [-464, -269, -101, -10], "600 K": [-551, -354, -167, -41], "900 K": [-606, -409, -218, -92]}}, "conductivity_over_relaxation_time_1e18_per_ohm_m_s": {"300 K": [0.042, 0.42, 4.0, 28], "600 K": [0.039, 0.39, 3.7, 27], "900 K": [0.034, 0.34, 3.3, 25]}, "conductivity_over_relaxation_time_by_axis_1e18_per_ohm_m_s": {"a": {"300 K": [0.059, 0.59, 5.6, 41], "600 K": [0.054, 0.54, 5.2, 39], "900 K": [0.049, 0.48, 4.7, 35]}, "c": {"300 K": [0.0094, 0.093, 0.83, 3.7], "600 K": [0.0079, 0.078, 0.72, 3.5], "900 K": [0.0064, 0.063, 0.59, 3.3]}}, "fermi_level_above_the_conduction_band_bottom_eV": {"300 K": [-0.08, -0.01, 0.08, 0.33], "600 K": [-0.21, -0.09, 0.05, 0.31], "900 K": [-0.37, -0.19, 0.0, 0.29]}, "conductivity_mass_in_electron_masses": {"300 K": [0.66, 0.67, 0.71, 0.99], "600 K": [0.73, 0.73, 0.76, 1.0], "900 K": [0.82, 0.82, 0.85, 1.1]}, "seebeck_mass_in_electron_masses": {"300 K": [0.84, 0.84, 0.87, 1.1], "600 K": [0.89, 0.89, 0.92, 1.1], "900 K": [0.95, 0.95, 0.98, 1.1]}, "highest_power_factor_over_relaxation_time_1e10_W_per_m_K2_s": {"300 K": 4.9, "600 K": 14, "900 K": 24}, "doping_at_that_power_factor_per_cm3": {"300 K": 7e+19, "600 K": 3e+20, "900 K": 4e+20}, "seebeck_coefficient_at_that_power_factor_microvolt_per_K": {"300 K": -128, "600 K": -126, "900 K": -142}, "gap_of_these_bands_eV": 2.84}, "ground_state": {"method": "r²SCAN", "program": "dft", "energy_above_hull_meV_per_atom": 37, "magnetic_order": "none"}, "notes_on_the_results": {"notes": ["The bands are r²SCAN's, corrected by a fit to HSE06's own levels at 36 k-points. Near the edges the fit misses a point that is left out of it by about 4 meV, on average.", "The bands have a gap of 2.84 eV, against a gap of 1.62 eV in r²SCAN with spin–orbit coupling.", "Within 0.3 eV of their bottom, the conduction bands have minima at the zone-boundary point k = (1, 0, 0) (one valley). Here k is in the reciprocal axes of the conventional cell. Valleys with a barrier of under 15 meV between them count as one."]}, "run_times": {"this_property": ["r²SCAN+SOC single point with band energies, 4 runs (15 atoms, 32 k-points): from 10 s (bands at 30 k-points) to 19 s (bands at 23 k-points) on 16 vCPUs, summing to 58 s.", "Gaussian-process model of a hybrid's correction to the bands, 3 runs: 1 s each on 4 vCPUs (AMD EPYC), summing to 3 s.", "HSE06+SOC single point with band energies, 3 runs (15 atoms, 3×3×3 k-mesh, light settings): from 40 s to 79 s (both of those: bands at 9 k-points) on 32 vCPUs, summing to 2.7 min.", "BoltzTraP2, band interpolation and Boltzmann transport (15 atoms, 12 bands, 76 irreducible k-points): 5 s on 4 vCPUs (AMD EPYC).", "BoltzTraP2, band interpolation and search for valleys (15 atoms, 12 bands, 76 irreducible k-points): 2 s on 4 vCPUs (AMD EPYC).", "Together these used 1.7 vCPU-hours."]}}